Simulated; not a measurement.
{"formula": "Na2ZnSiO4", "space_group": "Pna2_1", "property": "phonon spectrum", "method": {"name": "harmonic phonons by finite displacements in r²SCAN", "program": "The DFT code for the forces and phonopy 4.13 for the interpolation, with our own scripts for the force constants and sums", "known_error": "In our tests of r²SCAN on insulators without moments, the highest optical frequency at Γ, without any longitudinal shift, was typically 1.3% from the measured one (91 crystals) and the entropy at 298 K 1.2% (62), with nine in ten within about 6 and 4%, but one soft polar mode was 30% too low."}, "notes": ["The force constants are from frozen waves at 8 distinct wavevectors, on a superlattice that is at least 10 Å across.", "The LO–TO splitting is from Born charges and ε∞ found by perturbation theory with r²SCAN.", "The optical frequencies at Γ are without the shift of the longitudinal modes.", "The sums over the modes are given whether or not the crystal survives to each temperature, and leave out anharmonicity and thermal expansion.", "An instability between the calculated wavevectors could be missed, as could a weak one to a uniform strain.", "The Debye temperature is that of a Debye spectrum with the same mean frequency, and can lie far from the usual one, which rests on the sound waves.", "The dispersion's lines are in the reciprocal axes of the conventional cell, and run from Γ up to the wave that doubles the primitive cell. A point with * is interpolated, which is least sure for the lowest branches, and can make a real mode imaginary. At ζ = 0 the longitudinal modes have their shift for that direction. Only the lowest and the highest modes are listed, and … stands for the rest.", "Wavevectors q are in the reciprocal axes of the conventional cell.", "The remaining notes are on the crystal's structure and ground state.", "The gap in r²SCAN is typically 20 to 30% too narrow, by our tests."], "structure": {"cell": {"a": 10.816, "b": 5.229, "c": 7.087}, "sites": [["Na", "4a", 0.0921, 0.2525, 0], ["Na", "4a", 0.1571, 0.7883, 0.2468], ["Zn", "4a", 0.1564, 0.7982, 0.7493], ["Si", "4a", 0.094, 0.3034, 0.498], ["O", "4a", 0.0533, 0.7623, 0.9727], ["O", "4a", 0.1094, 0.6132, 0.5248], ["O", "4a", 0.1455, 0.1649, 0.689], ["O", "4a", 0.1694, 0.2196, 0.3067]], "relaxed_in": "r²SCAN", "starting_structure": "a calculated one from the Materials Project"}, "values": {"has_imaginary_modes": false, "highest_frequency_cm-1": 997, "optical_frequencies_at_gamma_cm-1": [59, 59, 71, 81, 85, 86, 93, 95, 100, 117, 120, 122, 125, 126, 132, 142, 146, 163, 163, 176, 179, 180, 183, 185, 185, 198, 200, 204, 208, 214, 216, 225, 236, 236, 247, 251, 255, 259, 260, 260, 266, 266, 276, 278, 291, 296, 310, 311, 331, 342, 343, 348, 353, 358, 358, 361, 364, 374, 378, 380, 385, 459, 460, 463, 473, 520, 525, 527, 528, 533, 538, 539, 554, 558, 563, 580, 585, 851, 851, 856, 858, 875, 882, 886, 893, 893, 898, 898, 903, 903, 949, 966, 994], "highest_longitudinal_frequency_at_gamma_cm-1": 997, "frequencies_at_zone_boundary_cm-1": {"q = (1/2, 0, 0)": [37, 37, 57, 57, 74, 74, 83, 83, 98, 98, 102, 102, 107, 107, 120, 120, 136, 136, 145, 145, 157, 157, 167, 167, 174, 174, 183, 183, 194, 194, 205, 205, 215, 215, 234, 234, 250, 250, 257, 257, 261, 261, 269, 269, 272, 272, 286, 286, 309, 309, 337, 337, 342, 342, 355, 355, 356, 356, 362, 362, 376, 376, 384, 384, 461, 461, 472, 472, 522, 522, 527, 527, 538, 538, 553, 553, 560, 560, 584, 584, 851, 851, 857, 857, 878, 878, 890, 890, 898, 898, 903, 903, 951, 951, 995, 995], "q = (0, 1/2, 1/2)": [58, 58, 76, 76, 89, 89, 96, 96, 107, 107, 114, 114, 118, 118, 129, 129, 131, 131, 148, 148, 157, 157, 165, 165, 183, 183, 186, 186, 200, 200, 214, 214, 219, 219, 228, 228, 234, 234, 238, 238, 256, 256, 263, 263, 274, 274, 281, 281, 305, 305, 313, 313, 342, 342, 356, 356, 365, 365, 374, 374, 378, 378, 383, 383, 458, 458, 468, 468, 523, 523, 528, 528, 542, 542, 549, 549, 573, 573, 578, 578, 852, 852, 856, 856, 884, 884, 895, 895, 901, 901, 914, 914, 956, 956, 976, 976], "q = (0, 1/2, 0)": [60, 60, 66, 66, 76, 76, 89, 89, 104, 104, 109, 109, 115, 115, 127, 127, 138, 138, 147, 147, 150, 150, 156, 156, 176, 176, 192, 192, 197, 197, 202, 202, 207, 207, 221, 221, 240, 240, 252, 252, 259, 259, 266, 266, 274, 274, 288, 288, 309, 309, 322, 322, 342, 342, 353, 353, 367, 367, 374, 374, 377, 377, 390, 390, 451, 451, 479, 479, 524, 524, 535, 535, 544, 544, 546, 546, 560, 560, 577, 577, 854, 854, 855, 855, 884, 884, 897, 897, 903, 903, 907, 907, 963, 963, 973, 973], "q = (1/2, 0, 1/2)": [61, 61, 61, 61, 83, 83, 83, 83, 97, 97, 97, 97, 118, 118, 118, 118, 155, 155, 155, 155, 182, 182, 182, 182, 189, 189, 189, 189, 210, 210, 210, 210, 219, 219, 219, 219, 234, 234, 234, 234, 252, 252, 252, 252, 276, 276, 276, 276, 304, 304, 304, 304, 349, 349, 349, 349, 363, 363, 363, 363, 383, 383, 383, 383, 464, 464, 464, 464, 528, 528, 528, 528, 538, 538, 538, 538, 583, 583, 583, 583, 855, 855, 855, 855, 883, 883, 883, 883, 897, 897, 897, 897, 975, 975, 975, 975], "q = (1/2, 1/2, 1/2)": [64, 64, 66, 66, 86, 86, 96, 96, 108, 108, 114, 114, 124, 124, 127, 127, 139, 139, 149, 149, 155, 155, 157, 157, 187, 187, 192, 192, 204, 204, 210, 210, 220, 220, 225, 225, 232, 232, 235, 235, 253, 253, 262, 262, 276, 276, 279, 279, 308, 308, 316, 316, 348, 348, 348, 348, 368, 368, 373, 373, 378, 378, 382, 382, 458, 458, 467, 467, 524, 524, 526, 526, 545, 545, 547, 547, 575, 575, 576, 576, 852, 852, 856, 856, 890, 890, 892, 892, 902, 902, 913, 913, 957, 957, 975, 975], "q = (1/2, 1/2, 0)": [66, 66, 80, 80, 86, 86, 91, 91, 109, 109, 109, 109, 123, 123, 124, 124, 127, 127, 135, 135, 145, 145, 153, 153, 182, 182, 186, 186, 192, 192, 199, 199, 208, 208, 215, 215, 250, 250, 252, 252, 262, 262, 264, 264, 283, 283, 284, 284, 314, 314, 320, 320, 346, 346, 350, 350, 370, 370, 375, 375, 376, 376, 388, 388, 451, 451, 479, 479, 524, 524, 534, 534, 543, 543, 546, 546, 560, 560, 578, 578, 854, 854, 854, 854, 888, 888, 896, 896, 902, 902, 908, 908, 963, 963, 973, 973], "q = (0, 0, 1/2)": [67, 67, 79, 79, 85, 85, 87, 87, 93, 93, 98, 98, 105, 105, 127, 127, 135, 135, 146, 146, 178, 178, 185, 185, 197, 197, 198, 198, 205, 205, 210, 210, 218, 218, 223, 223, 231, 231, 246, 246, 250, 250, 251, 251, 269, 269, 280, 280, 301, 301, 304, 304, 349, 349, 351, 351, 357, 357, 366, 366, 382, 382, 386, 386, 463, 463, 465, 465, 524, 524, 530, 530, 536, 536, 540, 540, 578, 578, 588, 588, 853, 853, 855, 855, 882, 882, 885, 885, 896, 896, 897, 897, 975, 975, 977, 977]}, "dispersion_cm-1": {"(ζ, 0, 0)": {"ζ = 0": [0, 0, 0, 59, 59, 73, 81, 85, 86, 93, 97, 100, 117, 120, 122, 125, 126, "…", 903, 949, 953, 994, 997], "ζ = 1/4*": [19, 30, 42, 54, 67, 78, 79, 84, 90, 92, 99, 100, 112, 117, 119, "…", 903, 950, 953, 994, 997], "ζ = 1/2": [37, 37, 57, 57, 74, 74, 83, 83, 98, 98, 102, 102, 107, 107, 120, 120, 136, 136, 145, 145, 157, 157, 167, 167, 174, 174, 183, 183, 194, 194, "…", 890, 890, 898, 898, 903, 903, 951, 951, 995, 995]}, "(0, ζ, 0)": {"ζ = 0": [0, 0, 0, 59, 60, 71, 81, 85, 86, 93, 95, 117, 120, 122, 124, 125, 132, "…", 903, 949, 966, 975, 996], "ζ = 1/4*": [34, 59, 61, 64, 74, 82, 88, 90, 92, 97, 105, 108, 112, 119, 120, "…", 909, 956, 963, 972, 985], "ζ = 1/2": [60, 60, 66, 66, 76, 76, 89, 89, 104, 104, 109, 109, 115, 115, 127, 127, 138, 138, 147, 147, 150, 150, 156, 156, 176, 176, 192, 192, 197, 197, "…", 897, 897, 903, 903, 907, 907, 963, 963, 973, 973]}, "(0, 0, ζ)": {"ζ = 0": [0, 0, 0, 59, 59, 71, 81, 85, 86, 93, 95, 100, 117, 120, 122, 125, 126, "…", 903, 949, 966, 985, 994], "ζ = 1/4*": [45, 46, 63, 65, 69, 76, 78, 86, 93, 93, 94, 102, 113, 122, 123, "…", 901, 959, 970, 983, 988], "ζ = 1/2": [67, 67, 79, 79, 85, 85, 87, 87, 93, 93, 98, 98, 105, 105, 127, 127, 135, 135, 146, 146, 178, 178, 185, 185, 197, 197, 198, 198, 205, 205, "…", 885, 885, 896, 896, 897, 897, 975, 975, 977, 977]}}, "density_of_states": {"bin_width_cm-1": 50, "percent_of_modes": [1, 9, 11, 10, 10, 9, 7, 10, 0, 4, 8, 4, 0, 0, 0, 0, 0, 10, 3, 4]}, "mean_frequency_cm-1": 383, "mean_frequency_by_element_cm-1": {"Na": 202, "Zn": 191, "Si": 582, "O": 472}, "debye_temperature_of_the_mean_frequency_K": 735, "widest_gap_cm-1": 260, "branch_groups": [{"branches": 64, "range_cm-1": [0, 390], "kinetic_energy_percent": {"O": 38, "Na": 37, "Zn": 18}}, {"branches": 4, "range_cm-1": [450, 479], "kinetic_energy_percent": {"O": 88}}, {"branches": 12, "range_cm-1": [520, 591], "kinetic_energy_percent": {"O": 76, "Si": 19}}, {"branches": 4, "range_cm-1": [851, 860], "kinetic_energy_percent": {"O": 96}}, {"branches": 8, "range_cm-1": [875, 914], "kinetic_energy_percent": {"O": 59, "Si": 41}}, {"branches": 4, "range_cm-1": [949, 997], "kinetic_energy_percent": {"O": 60, "Si": 40}}], "zero_point_energy_meV_per_atom": 71.3, "vibrational_free_energy_meV_per_atom": {"50 K": 71, "100 K": 69, "200 K": 59, "298 K": 42, "600 K": -47, "1000 K": -218}, "vibrational_entropy_J_per_K_mol_atoms": {"50 K": 1.5, "100 K": 5.5, "200 K": 13.7, "298 K": 20.4, "600 K": 34.9, "1000 K": 46.9}, "isochoric_heat_capacity_J_per_K_mol_atoms": {"50 K": 3.4, "100 K": 8.5, "200 K": 15.0, "298 K": 18.5, "600 K": 22.7, "1000 K": 24.0}, "isochoric_specific_heat_at_298_K_J_per_g_K": 0.728, "mean_on_site_force_constant_N_per_m": {"Na": 66, "Zn": 194, "Si": 722, "O": 279}, "rms_displacement_along_one_axis_at_298_K_Å": {"Na": 0.129, "Zn": 0.091, "Si": 0.079, "O": 0.108}, "rms_displacement_along_one_axis_at_0_K_Å": {"Na": 0.067, "Zn": 0.043, "Si": 0.043, "O": 0.061}, "rms_displacement_by_axis_at_298_K_Å": {"Na": {"a": 0.13, "b": 0.148, "c": 0.104}, "Zn": {"a": 0.094, "b": 0.092, "c": 0.087}, "Si": {"a": 0.082, "b": 0.08, "c": 0.074}, "O": {"a": 0.114, "b": 0.117, "c": 0.094}}}, "ground_state": {"method": "r²SCAN", "program": "dft", "energy_above_hull_meV_per_atom": 0, "magnetic_order": "none"}, "notes_on_the_results": {"notes": ["The zone's boundary is listed only where a wave doubles the cell. The softest mode there has 31% of its kinetic energy on Zn, 28% on O, 28% on Na and 12% on Si, and moves the atoms mostly along b. Na moves furthest."]}, "run_times": {"this_property": ["r²SCAN single point (32 atoms, 32 k-points): 39 s on 4 vCPUs (Intel Xeon).", "r²SCAN single point, 216 runs: from 6 s (32 atoms, 32 k-points) to 54 s (64 atoms, 16 k-points) on 16 vCPUs, summing to 84 min.", "r²SCAN DFPT permittivity and Born charges with their ground state (32 atoms, 36 k-points, further k-points of its own for the field's response): 31 s on 16 vCPUs (Intel Xeon).", "phonopy, phonon spectrum and thermal properties from given force constants (32 atoms): 7 s on 4 vCPUs (AMD EPYC).", "phonopy, phonon density of states from given force constants (32 atoms): 3 s on 4 vCPUs (AMD EPYC).", "phonopy, phonon dispersion from given force constants (32 atoms): 2 s on 4 vCPUs (AMD EPYC).", "Together these used 23 vCPU-hours."]}}